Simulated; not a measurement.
{"formula": "Pd3Ag2S", "space_group": "P4_132", "property": "phonon-limited electrical resistivity", "method": {"name": "An attempt at harmonic phonons and their coupling to the electrons by linear response in r²SCAN, without spin–orbit coupling, and then at the Boltzmann equation, whose result our own script scales to the converged plasma energy", "program": "dft"}, "notes": ["The DFT code relaxed the crystal again in r²SCAN, where its volume is the same. Linear response gave its harmonic phonons and their coupling to the electrons, on a mesh that stands for a supercell 13 Å wide. The electrons' smearing of 0.4 eV, with which the phonons were calculated, can hide a weak charge-density wave. For the sums over the Fermi surface, the phonons and their coupling were interpolated onto a much denser mesh."], "caution": "Some of these results are doubtful; see the notes after them.", "values": {"resistivity_300K_microohm_cm": null}, "structure": {"cell": {"a": 7.284}, "sites": [["Pd", "12d", 0.125, 0.1946, 0.4446], ["Ag", "8c", 0.0586, 0.0586, 0.0586], ["S", "4a", 0.375, 0.375, 0.375]], "relaxed_in": "r²SCAN", "starting_structure": "a calculated one from the Materials Cloud three-dimensional crystals database, as copied in the data set Massive Atomic Diversity"}, "ground_state": {"method": "r²SCAN", "program": "dft", "energy_above_hull_meV_per_atom": 0, "magnetic_order": "none"}, "notes_on_the_results": {"notes": ["No value is given. Its Fermi surface has features that are too fine for the mesh. There were 2 runs, in which the phonons' mesh, the k-points and the Fermi surface's mesh stood for supercells of the following widths. At 13, 38 and 101 Å, the Fermi surface wasn't well resolved, and λ was 0.93. At 13, 38 and 151 Å, the Fermi surface wasn't well resolved, and λ was 0.94. No larger mesh was tried, by our limits on a calculation's memory and time.", "The run's numbers follow all the same. They may be far off.", "By the Boltzmann equation, phonons give a perfect crystal 249 μΩ cm at 300 K.", "Carriers, in r²SCAN: a plasma energy of 1.69 eV, 0.40 states per eV per atom at the Fermi level, and a root mean square speed of 0.21 × 10⁶ m/s.", "Scattering: λ = 0.94, and λ_tr = 0.87 with each collision counted by how much it turns the current. Half of λ_tr comes from phonons under 7.6 meV. The lifetime, by Drude's formula, is 6.90 fs.", "In μΩ cm, the resistivity is 1207 λ_tr over the square of the plasma energy in eV, times 0.98 for how fully 300 K excites the phonons, and times 0.69 for the rest: the current favours the states that scatter least, and the bands change within kT of the Fermi level. With only the temperature and the phonons' excitation changed, as in Ziman's formula, it rises by 0.345% per K at 300 K, and falls to 54.5 μΩ cm at 77 K, where that formula errs high. Half of the resistivity at 77 K comes from phonons under 7.1 meV.", "The mean free path, weighted by the current, is 2.49 nm. That is so short that a real crystal's resistivity would begin to saturate, below this value. A square wire 8 nm wide along an edge of the cubic cell would have 326 μΩ cm, if its walls scatter every electron diffusely. Wires in other directions may differ: in our two tests on cubic metals, they gave up to 7% more in NiAl, and about twice as much in ReO₃.", "By Drude's formula, the resistivity is scaled from the plasma energy on the Fermi surface's mesh to the converged one. The mean free path isn't scaled, and its change with the mesh isn't given. With an eighth of the points on the mesh for the Fermi surface, the resistivity comes out within 1%, and the wire's differs by under 1%. The density of states on the mesh for the Fermi surface is 13% above the converged one, so λ is probably about as much too high. The figure that is given for the states at the Fermi level is the converged one, and not the mesh's. These numbers are from the run at 13, 38 and 151 Å. At q = (0.5, 0, 0) and q = (0.5, 0.5, 0.5) in the reciprocal axes of the cell that is given, where a distortion would double the primitive cell, the phonons are merely interpolated, so an instability there could be missed."], "on_the_method": {"known_error": "In our tests it gave 0.35 to 1.6 times the measured resistivities of 37 compounds, and typically 0.85 times. Those runs had passed the checks that this one failed."}}, "run_times": {"this_property": ["r²SCAN single point, 2 runs (24 atoms): 12 s (32 k-points) and 44 s (256 k-points) on 4 vCPUs (AMD EPYC).", "r²SCAN relaxation (24 atoms, 5×5×5 k-mesh, 3 steps): 13 s on 16 vCPUs (AMD EPYC).", "r²SCAN DFPT electron–phonon coupling with its ground state, Boltzmann resistivity and Eliashberg equations, 2 runs (24 atoms, 108 k-points, 4-point q-mesh): 58 min (6,912-point fine k- and q-mesh) and 65 min (2,048-point fine k- and q-mesh) on 60 vCPUs (Intel Xeon).", "Together these used 123 vCPU-hours."]}}